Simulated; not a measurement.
{"formula": "MgRhF6", "space_group": "R-3", "property": "magnetic ordering temperature, exchange couplings and magnons", "method": {"name": "r²SCAN fit to collinear orders' energies, with a classical Monte Carlo", "program": "The DFT code and UppASD 6.0.2", "known_error": "On insulators in our tests, it came within a quarter of the measured ordering temperature for 8 of 17, and was mostly too high."}, "notes": ["These values belong to the calculated collinear order, which may well not be the real one, and another order would have others.", "The couplings are from the energies of collinear orders, with the relaxed crystal held. 18 runs were made, in cells of up to 32 atoms. The k-meshes have 48 to 108 points.", "The Curie–Weiss temperature is much rougher than an ordering temperature, and can have the wrong sign where couplings compete.", "A coupling's neighbours are the number of such pairs that an atom of its first site has, on average.", "With the same couplings, quantum spins S would have mean-field and Curie–Weiss temperatures (S + 1)/S times as large as these classical ones.", "The remaining notes are on the crystal's structure and ground state.", "r²SCAN can choose the wrong magnetic order, or give one to a crystal that really has none."], "caution": "The crystal's structure or ground state is in some doubt; see the notes after the results.", "structure": {"cell": {"a": 4.996, "c": 13.551}, "sites": [["Mg", "3a", 0, 0, 0], ["Rh", "3b", 0, 0, 0.5], ["F", "18f", 0.0089, 0.3707, 0.2491]], "relaxed_in": "r²SCAN", "starting_structure": "a calculated one from the Materials Project"}, "values": {"curie_temperature_K": 1.9, "mean_field_temperature_K": 2.8, "curie_weiss_temperature_K": 2.8, "model_keeps_the_order": true, "magnon_bandwidth_meV": 3.0, "spin_wave_stiffness_meV_Å2": 4.5, "exchange_stiffness_pJ_per_m": 0.02, "mean_spins_with_what_they_induce_μB": {"Rh": 1.0}, "chief_couplings": [{"pair": "Rh–Rh", "distance_Å": 5.0, "neighbours": 6, "J_meV": -0.01}, {"pair": "Rh–Rh", "distance_Å": 5.36, "neighbours": 6, "J_meV": 0.14}, {"pair": "Rh–Rh", "distance_Å": 7.33, "neighbours": 6, "J_meV": -0.01}, {"pair": "Rh–Rh", "distance_Å": 8.65, "neighbours": 6, "J_meV": 0.0}, {"pair": "Rh–Rh", "distance_Å": 8.87, "neighbours": 6, "J_meV": 0.0}]}, "ground_state": {"method": "r²SCAN", "program": "dft", "energy_above_hull_meV_per_atom": 0, "magnetic_order": "ferromagnetic", "kind_of_order_is_decided_in_this_method": false}, "notes_on_the_results": {"notes": ["They are fitted to E = −Σ J e·e over pairs of unit vectors, so a positive J favours parallel spins. There are 6 couplings, out to 8.9 Å, which take in those of longer bonds. Of the couplings, 1 is too small to tell from none, and taken as none. The fit misses the energies by 0.00 meV per spin, where those energies span 0.76 meV per spin.", "All of one atom's couplings add up to: Rh +0.72 meV.", "In the model this order is stable against every small turn, so no spiral, canting or other order lies lower.", "The magnons are from linear spin-wave theory without anisotropy. Their stiffness is the geometric mean of three principal values that run from 2.4 to 15 meV Å².", "The remaining notes are on the crystal's structure and ground state.", "The magnetic order is undecided, since the lowest states are too close to rank with confidence.", "The gap depends on the order: in r²SCAN and on the same k-points, another state, with opposed spins and no net moment, has a gap that is 0.11 eV wider.", "Without a U, the gap in r²SCAN of a compound with moments on an open d shell can be several times too narrow.", "The ground state leaves out spin–orbit coupling, which is strong on Rh, and can change or remove the moments, and with them the order and any gap."]}, "run_times": {"this_property": ["r²SCAN single point, 2 runs (16 atoms, 108 k-points, spin-polarised): 15 to 19 s each on 4 vCPUs.", "r²SCAN single point, 16 runs (spin-polarised): from 14 s to 99 s (both of those: 32 atoms, 60 k-points) on 16 vCPUs, summing to 10 min.", "UppASD, classical Heisenberg Monte Carlo temperature scan with the model's ground state and spin waves (1 spin and 15 couplings per cell, supercells of some thousands of spins): 18 s on 16 vCPUs (Intel Xeon).", "Together these used 2.9 vCPU-hours."]}}